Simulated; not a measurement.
{"formula": "Mg13Fe", "space_group": "C2/m", "property": "orbital make-up of the electronic states", "method": {"name": "r²SCAN, with Löwdin's projections of the states", "program": "our DFT code", "known_error": "In our tests on 61 crystals, our DFT code and VASP agreed within 0.05 eV on a centre and 1 point on a share nine times in ten, but another choice of orbitals often changes a share by 10 to 60% of itself, and typically moves a centre by 0.1 eV, or by 0.3 for an early metal's d and 0.7 for a metal's p."}, "notes": ["Our DFT code projects the states on free atoms' orbitals, made orthogonal by Löwdin's method, and our own script averages over energy, so counts and shares are approximate.", "A shell's centre is the mean energy of the middle 80% of its filled states, over all its element's atoms, and its marks are the means around their 10% and 90% points. Its count includes its share of the bonds, so a formally empty shell has one too.", "Energies are from the Fermi level, and states are counted down to −12 eV. A shell may have gaps between its marks, so its centre is a mean and needn't be a level. Weight in a distant band can pull a mark far out, and the centre too.", "Densities of states are of both spins, and are converged to about 5%, except beside narrow peaks and in dips. Those at the Fermi level are averaged over about 0.1 eV, so beside a steep edge they take in its tail.", "The remaining notes are on the crystal's structure and ground state.", "r²SCAN puts the magnetic metals Cr, Fe and Co too low in energy beside many of their compounds, so one that has been made can seem unstable, most of all where that element is among its competing phases.", "A non-collinear magnetic order, of which none was calculated, may be lower.", "r²SCAN can give a metal moments that are too large, or that the real one lacks, and can choose the wrong order."], "caution": "Some of these results are doubtful; see the notes after them.", "values": {"filled_shells": {"Fe 3d": {"electrons_per_atom": 7.0, "centre_eV": -2.43, "lower_mark_eV": -3.5, "upper_mark_eV": -0.4}}, "states_at_the_fermi_level_per_eV_per_atom": 0.4, "mean_states_per_eV_per_atom_in_ranges_from_the_fermi_level": {"−1.5 to 0 eV": 0.46, "−0.3 to 0 eV": 0.41, "0 to 0.3 eV": 0.39, "0 to 1.5 eV": 0.45}, "shares_at_the_fermi_level_percent": {"Fe 3d": 23, "the rest": 77}, "states_at_the_fermi_level_per_eV_per_atom_of_its_element": {"Fe 3d": 1.28}}, "structure": {"cell": {"a": 12.547, "b": 8.764, "c": 5.638, "beta": 101.66}, "sites": [["Mg", "2a", 0, 0, 0], ["Mg", "4i", 0.216, 0, 0.3691], ["Mg", "4i", 0.3888, 0, 0.0903], ["Mg", "8j", 0.0777, 0.2915, 0.3152], ["Mg", "8j", 0.1718, 0.1715, 0.809], ["Fe", "2c", 0, 0, 0.5]], "relaxed_in": "r²SCAN", "starting_structure": "a guess, made by putting other elements into another crystal's structure, and relaxing or resizing it with learned potentials"}, "ground_state": {"method": "r²SCAN", "program": "our DFT code", "energy_above_hull_meV_per_atom": 72, "magnetic_order": "antiferromagnetic"}, "notes_on_the_results": {"notes": ["Within 1.5 eV of the Fermi level the density of states, per eV and atom and averaged over about 0.1 eV, is highest (0.53) at −0.60 eV. Within 1.5 eV of the Fermi level it is lowest (0.38) at +0.10 eV.", "The rest of the states lies in shells that aren't named, such as most elements' outer s, or in no orbital, as between the atoms. At the Fermi level it is so large that the named shells are a poor description. Most metals' empty p shells aren't projected on, so their neighbours' counts and shares take in part of that weight.", "The remaining notes are on the crystal's structure and ground state.", "In its magnetic order, a distortion strains the crystal by up to 0.9% and shifts atoms by up to 0.03 Å, which is averaged out in the structure that is given."]}, "run_times": {"this_property": ["Our DFT code, r²SCAN single point with density of states (28 atoms, 105 k-points, 540-point k-mesh for the density of states, spin-polarised): 8.5 min on 16 vCPUs (AMD EPYC)."]}}